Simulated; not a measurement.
{"formula": "HgCd2Se3", "space_group": "Cc", "property": "vacancy", "of": {"defect": "Hg vacancy", "charge": 0}, "method": {"name": "r²SCAN+rVV10 supercell, relaxed in a fixed cell", "program": "dft", "known_error": "In 25 pure metals the vacancy's energy was 0.3 eV from the measured one on average and up to 1.1 eV off, and five vacancies other than O's in compounds with a gap were 0.2 to 1.1 eV too low; no alloy or metallic compound was checked, and of magnetic compounds only two oxides, whose O vacancies were 0.3 and 0.9 eV too high."}, "notes": ["It is in a supercell of 60 atoms that repeats every 12.2 Å.", "In the compound the chemical potential of Hg is at most its element's, and wherever it is lower, the vacancy costs less by as much.", "This functional tends to spread holes that may really be localised, with a distortion and a deep level, and no starting structure was made to localise a single one.", "Only the neutral defect was calculated, though in a crystal with a gap a charged one may cost less.", "The values leave out spin–orbit coupling.", "The remaining notes are on the crystal's structure and ground state.", "With spin–orbit coupling a gap in r²SCAN+rVV10 is usually too narrow, so it needn't be nearer the real one than the gap without."], "caution": "Some of these results are doubtful; see the notes after them.", "structure": {"cell": {"a": 7.488, "b": 12.97, "c": 7.495, "beta": 109.52}, "sites": [["Hg", "4a", 0, 0.0839, 0], ["Cd", "4a", 0.0005, 0.25, 0.5007], ["Cd", "4a", 0.4986, 0.083, 0.5007], ["Se", "4a", 0.3732, 0.4159, 0.1234], ["Se", "4a", 0.3744, 0.2486, 0.627], ["Se", "4a", 0.3773, 0.0836, 0.127]], "relaxed_in": "r²SCAN+rVV10", "starting_structure": "a calculated one from the Alexandria database"}, "values": {"formation_energy_with_its_atom_put_in_its_element_eV": 2.37, "the_same_with_no_atom_moved_eV": 2.94, "element_as": "solid Hg (space group R-3m)", "change_of_net_moment_muB": 0.0}, "ground_state": {"method": "r²SCAN+rVV10", "program": "dft", "energy_above_hull_meV_per_atom": 12, "magnetic_order": "none"}, "notes_on_the_results": {"notes": ["Relaxing moves the nearest atoms: 4 Se by 0.30 Å inwards on average.", "The crystal's gap in r²SCAN+rVV10 is 0.43 eV, and the vacancy leaves 2.0 holes in the valence band or near it. Electrons or holes crowd the band of so small a cell, and an estimate of that, 0.17 eV, has been taken off the energy. Even so, the vacancy's energy can lie 0.5 eV from a lone one's.", "A learned potential (PET-OMat) gave DFT its first guess, and found no other low minimum by pushing the atoms around this vacancy. From the undistorted crystal, DFT reached the same energy. Four further starting structures for DFT had a new bond between two of the vacancy's anions. Those gave no clearly lower form. Also relaxed: the same site from a starting structure with bonded anions, 0.08 eV higher, but 0.10 eV lower without our estimates for crowded bands (its largest move is Se's 0.99 Å and its shortest new contact is Se–Se at 2.41 Å); the same site from a starting structure with bonded anions, 0.26 eV higher (its largest move is Se's 0.98 Å and its shortest new contact is Se–Se at 2.41 Å); the same site from a starting structure with bonded anions, 0.29 eV higher (its largest move is Se's 0.99 Å and its shortest new contact is Se–Se at 2.41 Å); the same site from a starting structure with bonded anions, 0.37 eV higher. A hybrid might put the form with bonded anions lowest, since a functional without exact exchange favours holes that are spread out. HSE with 34.5% exact exchange and spin–orbit coupling puts the Te–Te pair of CdTe's Cd vacancy 0.52 eV under the tetrahedral form (Kavanagh et al., arXiv:2103.00984).", "The remaining notes are on the crystal's structure and ground state.", "In r²SCAN+rVV10, a gap as narrow as this crystal's is often half the real one, or less."]}, "run_times": {"this_property": ["The learned potential PET-OMat, relaxations of a supercell with a vacancy (59 atoms, 1 defect position): 36 s on 16 vCPUs (Intel Xeon).", "r²SCAN+rVV10 relaxation in a fixed cell, 7 runs (6 k-points): from 35 s (59 atoms, 5 steps) to 2.6 min (59 atoms, 7 steps) on 16 vCPUs, summing to 8.5 min.", "r²SCAN+rVV10 single point, 16 runs: from 19 s (12 atoms, 120 k-points) to 2.9 min (59 atoms, 24 k-points) on 16 vCPUs, summing to 23 min.", "r²SCAN+rVV10 single point (12 atoms, 30 k-points): 14 s on 4 vCPUs (Intel Xeon 6975P-C).", "Together these used 8.6 vCPU-hours.", "Its runs, timed or not, include those on the perfect crystal, but not any shared ones behind its element's energy."]}}